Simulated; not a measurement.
{"formula": "WMoTe2Se2", "space_group": "P-6m2", "property": "point defect", "of": {"defect": "Re on W's site"}, "method": {"name": "r²SCAN+rVV10 supercell at one k-point, searched from several starting structures in PBEsol, corrected for its size, and set against HSE06's band edges", "program": "VASP 6.6.1, with our DFT code for the band edges and the permittivity, and pydefect 0.10.1 for the correction"}, "notes": ["Charges from +3 to −1 were calculated, in a supercell of 54 atoms whose images lie 10.2 Å apart. There, at one mean-value k-point, away from Γ, VASP relaxed 16 defect structures with PBEsol, and then, with r²SCAN+rVV10, the best at each charge that the defect held. A relaxation stops, often at its first step in the second functional, once it is predicted to gain under 4 meV more in the first or 8 meV in the second, and that gain is counted. One that runs out of steps may have up to 50 meV left. The size correction (after Kumagai and Oba) uses a static permittivity of 7.5 to 18.2 by axis.", "Where Re has a partly filled d or f shell, its levels are less sure, since r²SCAN misplaces such a shell.", "Spin–orbit coupling is left out, though it is strong in the 5d shell of Re, so any level or spin that involves that shell is less sure.", "The remaining notes are on the crystal's structure and ground state.", "Without spin–orbit coupling, a narrow gap in r²SCAN+rVV10 of a compound of Sb, Te, Hg or Tl can be too wide as well as too narrow.", "With spin–orbit coupling a gap in r²SCAN+rVV10 is usually too narrow, so it needn't be nearer the real one than the gap without."], "caution": "Some of these results are doubtful; see the notes after them.", "structure": {"cell": {"a": 3.412, "c": 13.708}, "sites": [["W", "1a", 0, 0, 0], ["Mo", "1d", "1/3", "2/3", 0.5], ["Te", "2g", 0, 0, 0.3655], ["Se", "2h", "1/3", "2/3", 0.1187]], "relaxed_in": "r²SCAN+rVV10", "starting_structure": "a calculated one from the Alexandria database"}, "values": {"host_band_gap_eV": 1.06, "stable_charges": [1, 0], "transition_levels": [{"charges": "+1/0", "above_valence_band_eV": 0.68, "below_conduction_band_eV": 0.38}], "formation_energy_with_fermi_level_at_valence_band_top_eV": {"+1": 0.74, "0": 1.42, "-1": 2.8}, "formation_energy_with_fermi_level_in_mid_gap_eV": 1.27, "growth_for_these_energies": {"favours_the_defect": "most", "chemical_potentials_from_elements_at_0_K_eV": {"Re": -0.15, "W": -0.1}, "in_equilibrium_with": ["the phases into which the crystal would decompose, in its place", "solid MoTe₂ from the Materials Project", "solid WSe₂ from the Materials Project", "solid Re₂Te₅", "solid MoRe₂Te₄ from our own calculations", "solid W₂MoSe₆ from our own calculations"]}, "unpaired_electrons": {"+1": 0, "0": 1}, "capture_of_a_carrier": {"charge_before": 0, "captures": "hole", "zero_phonon_line_eV": 0.68, "relaxation_energy_eV": 0.19, "mean_phonon_energy_meV": 16, "huang_rhys_factor": 11.6, "classical_barrier_to_nonradiative_capture_eV": 0.32, "emission_peak_if_radiative_eV": 0.49, "emission_width_at_300_K_eV": 0.23}}, "ground_state": {"method": "r²SCAN+rVV10", "program": "our DFT code", "energy_above_hull_meV_per_atom": 35, "magnetic_order": "none"}, "notes_on_the_results": {"notes": ["Aligned by the mean electrostatic potential, HSE06's valence-band top lies 0.18 eV below r²SCAN+rVV10's, and its conduction-band bottom 0.11 eV above r²SCAN+rVV10's, whose gap is 0.76 eV with the supercell's settings. These values leave out spin–orbit coupling, which narrows the ground state's gap by 0.13 eV. Unless it is said below, a deep level stays put while those edges move, so its depth changes by that edge's shift.", "No negative state was found to be stable in the gap (though the crossing (0/−1) lies only 0.33 eV inside the conduction band).", "At a charge of +1, it has 6 Se at 2.54 Å, where W had 6 Se at 2.56 Å. At a charge of 0, with one unpaired electron and 48% of the atoms' spin on one Re, it has 6 Se at 2.50 to 2.55 Å, where W had 6 Se at 2.56 Å.", "These energies put the crystal 35 meV per atom above its competing phases of other formulas, so it is taken as level with them, which narrows the chemical potentials' range or fixes them.", "At a charge of 0 the defect can capture a hole from the valence-band top, which frees 0.68 eV. The atoms then move, by 2.9 amu^½ Å in mass-weighted distance, and give 0.19 eV to phonons, so the emission peaks at 0.49 eV. By the forces that set off that motion, the phonons' mean energy is 16 meV, and so the Huang–Rhys factor is 12. That makes the band 0.13 eV wide at half its height in the cold, and 0.23 eV at 300 K. The two states' parabolas cross 0.32 eV up, which is the classical barrier to capture without light. Any error in HSE06's gap passes into these energies. Stiff modes rule the phonons' mean energy, so the Huang–Rhys factor is a lower bound. This isn't the light of a transition within Re's own d or f shells, which wasn't calculated. In our tests in GaN, this method's emission peaks were 0.15 to 0.9 eV too low.", "At a charge of −1, where it isn't stable, the last carriers may be the band's own, which only so small a cell holds near the defect. Each charge's spin was chosen at a k-point that splits degenerate levels, and in PBEsol unless another came close there, so a higher one may be the true one. Only the nearest neighbours are listed, so longer bonds may be left out."], "on_the_method": {"known_error": "Twenty donors' levels were 0.15 eV from measured ones on average, but the seven deeper than 0.1 eV were 0.4 off and the worst 1.4; formation energies were 0.5 eV off for Schottky and Frenkel pairs, nearly all in halides, and a like calculation of neutral oxygen vacancies was 0.8 eV off."}}, "run_times": {"this_property": ["Our DFT code, r²SCAN single point, 2 runs (6 atoms): 8 s (98 k-points) and 11 s (363 k-points) on 4 vCPUs (AMD EPYC).", "Our DFT code, r²SCAN single point with band energies, 2 runs (6 atoms, 243 k-points): 10 s (bands at 18 k-points) and 21 s (bands at 98 k-points) on 4 vCPUs (AMD EPYC).", "Our DFT code, HSE06 single point with band energies (6 atoms, 128 k-points, bands at 3 k-points): 1.7 min on 16 vCPUs (Intel Xeon).", "Our DFT code, HSE06 single point (6 atoms, 128 k-points): 29 s on 16 vCPUs (AMD EPYC).", "Our DFT code, r²SCAN single point with band energies (6 atoms, 243 k-points, bands at 4 k-points): 10 s on 4 vCPUs (Intel Xeon).", "Our DFT code, r²SCAN DFPT Γ-point phonons, permittivity and Born charges with their ground state (6 atoms, 363 k-points, further k-points of its own for the field's response): 38 s on 16 vCPUs (AMD EPYC).", "pydefect, finite-size charge corrections, 17 runs: 2 to 4 s each on 4 vCPUs (AMD EPYC), summing to 41 s.", "Its runs, timed or not, include those on the perfect crystal, and any on an element, but not those behind its hull of competing phases."]}}